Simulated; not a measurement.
{"formula": "Ca2CoZrO6", "space_group": "P2_1/c", "property": "band gap and magnetic moments under pressure", "method": {"name": "r²SCAN+U (U = 2.3 eV on Co), from cells of slightly less and more volume with the shape and atoms relaxed, at 0 K", "program": "dft", "known_error": "In our tests of r²SCAN on nine mostly stiff crystals without moments, the gap's dE/d ln V was on average 1.0 eV from the measured one and its dE/dP 7 meV per GPa, though a soft crystal's error per GPa can be many times that, and those tests say nothing of a magnet's slopes."}, "notes": ["The remaining notes are on the crystal's structure and ground state.", "In our tests on oxides, the gap in r²SCAN with a U missed measured ones by 0.5 eV on average, and was about as often too wide as too narrow.", "r²SCAN+U can choose the wrong magnetic order, or give one to a crystal that really has none."], "caution": "Some of these results are doubtful; see the notes after them.", "values": {"gap_slope_with_pressure_meV_per_GPa": null, "gap_slope_with_log_volume_eV": null, "least_direct_gap_slope_with_log_volume_eV": null, "log_moment_slope_with_log_volume": 1.79, "hydrostatic_bulk_modulus_GPa": 179}, "structure": {"cell": {"a": 5.41, "b": 5.489, "c": 9.36, "beta": 124.81}, "sites": [["Ca", "4e", 0.2377, 0.0439, 0.7483], ["Co", "2a", 0, 0, 0], ["Zr", "2d", 0.5, 0, 0.5], ["O", "4e", 0.1525, 0.2208, 0.4578], ["O", "4e", 0.2355, 0.6984, 0.4574], ["O", "4e", 0.3186, 0.0214, 0.2374]], "relaxed_in": "r²SCAN+U (U = 2.3 eV on Co)", "starting_structure": "a guess, made by putting other elements into a known structure and scaling its cell"}, "ground_state": {"method": "r²SCAN+U", "program": "dft", "energy_above_hull_meV_per_atom": 65, "band_gap_eV": 1.51, "magnetic_order": "antiferromagnetic"}, "notes_on_the_results": {"notes": ["With 2% less and more volume (steps of 0.02 in ln V), and the shape and atoms relaxed, in the same magnetic order, the pressure changes by +3.74 and −3.41 GPa, which is a bulk modulus of 179 GPa. Each 1% of volume changes a by 0.33%, b by 0.33% and c by 0.33%, and the angles too.", "The r²SCAN+U gap changes by +34 meV when squeezed and by −81 meV when stretched. Those make no single slope. The squeezed side alone gives a dE/d ln V of −1.71 eV and the stretched side −4.06, and neither counts as a result.", "The least direct gap changes by +67 meV when squeezed and by −88 meV when stretched. Those make no single slope. The squeezed side alone gives a dE/d ln V of −3.35 eV and the stretched side −4.40, and neither counts as a result.", "The integral of the spin density's size, which is 0.14 μB per atom, changes by −3.27% when squeezed and by +3.89% when stretched, so d ln m/d ln V is 1.79."]}, "run_times": {"this_property": ["r²SCAN+U relaxation in a fixed cell, 11 runs (20 atoms, 180 k-points, spin-polarised): from 62 s (3 steps) to 1.9 min (4 steps) on 16 vCPUs (AMD EPYC), summing to 16 min.", "r²SCAN+U single point with band energies, 3 runs (20 atoms, 180 k-points, spin-polarised): from 42 s to 51 s (both of those: bands at 102 k-points) on 16 vCPUs (AMD EPYC), summing to 2.4 min.", "Together these used 4.8 vCPU-hours."]}}